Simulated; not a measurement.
{"formula": "TaIr", "space_group": "Pmma", "property": "surface energy and work function", "of": {"face": "(0 0 1)", "termination": "Ta, with 2 Ir at 0.59 Å beneath it as cut"}, "method": {"name": "r²SCAN on a slab", "program": "dft", "known_error": "In our r²SCAN tests, work functions were 0.2 eV too low on average and up to 0.7 (37 faces of 16 crystals), and five elements' mean surface energies within 21% of measurement; compounds' are untested."}, "notes": ["The surface stress is rough: in our test on one face of a metal, it went from 0.8 to 1.9 N/m with the mesh and the thickness.", "The cut breaks 30.4 Ta–Ir (2.81 to 2.85 Å), 10.1 Ta–Ta (2.91 Å) and 5.1 Ir–Ir (2.83 Å) bonds per nm², for the two new faces together.", "The slab is bare and stoichiometric. A learned potential (PET-OMat) chose its cut and starting positions, from which r²SCAN relaxed it. A reconstruction may have been missed, and no other thickness was tried.", "The values leave out spin–orbit coupling.", "The remaining notes are on the crystal's structure and ground state.", "A real form can lie above another if it is made at high pressure or temperature. DFT can also misrank two forms, as r²SCAN puts rutile above anatase, and hcp Co above bcc."], "values": {"surface_energy_J_per_m2": 2.58, "work_function_eV": 4.53, "tensile_surface_stress_averaged_over_directions_N_per_m": 2.5, "outer_atoms_move_out_from_slab_middle_A": {"Ta": -0.25}}, "structure": {"cell": {"a": 13.768, "b": 2.863, "c": 4.826}, "sites": [["Ta", "2e", 0.25, 0, 0.055], ["Ta", "4i", 0.0858, 0, 0.6756], ["Ir", "2f", 0.25, 0.5, 0.5439], ["Ir", "4j", 0.0819, 0.5, 0.1776]], "relaxed_in": "r²SCAN", "starting_structure": "a measured one from the Crystallography Open Database", "slab": {"atoms": 36, "thickness_A": 14.5, "surface_cell": {"a": 2.86, "b": 13.77, "gamma": 90.0}}}, "ground_state": {"method": "r²SCAN", "program": "dft", "energy_above_hull_meV_per_atom": 10, "magnetic_order": "none"}, "notes_on_the_results": {"notes": ["Another cut of this face gives 2.63 J/m².", "The remaining notes are on the crystal's structure and ground state.", "The crystal lies 10 meV per atom above another structure of this formula, one built by analogy in space group Cmcm."]}, "run_times": {"this_property": ["The learned potential PET-OMat, first guess at the structure, which DFT may not use (12 atoms): 13 s on 4 vCPUs (AMD EPYC).", "The learned potential PET-OMat, screening and relaxations of candidate slabs, 3 runs (at most 112 atoms): from 42 s (1 face) to 2.8 min (14 faces) on 16 vCPUs (AMD EPYC), summing to 4.3 min.", "r²SCAN relaxation in a fixed cell, 4 runs (cell with vacuum): from 45 s (12 atoms, 104 k-points, 8 steps) to 9.2 min (36 atoms, 39 k-points, 7 steps) on 16 vCPUs, summing to 26 min.", "r²SCAN single point, 7 runs: from 15 s (12 atoms, 1,140 k-points) to 1.8 min (36 atoms, 76 k-points, cell with vacuum) on 16 vCPUs, summing to 6.5 min.", "Together these used 9.9 vCPU-hours.", "These runs were for 4 cuts of its faces together."]}}